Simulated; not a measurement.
{"formula": "(O2)RhF5", "space_group": "C2/m", "property": "relaxed structure and formation energy", "method": {"name": "r²SCAN+rVV10", "program": "dft", "known_error": "On crystals of molecules or chains in our tests, it missed measured formation enthalpies by 0.07 eV per atom and volumes by 3% on average; but in 131 F-rich crystals, r²SCAN+rVV10, mostly without a U, made every volume smaller than the measured one, by 6% on average. Its competing phases and elements may have used any of our builds. Put on one zero, their energies agreed within 0.13 meV per atom in nine of ten, but about one magnetic run in fifty ended in another state."}, "notes": ["The hull is built from a list of measured and predicted phases of these elements, in the same method. Most of those were relaxed by a learned potential and then loosely by DFT, which in a few left the potential's cell as it was.", "In our tests the cohesive energies of 22 transition metals missed by 0.4 eV per atom on average, and a compound carries its elements' errors in proportion.", "The states at the Fermi level are averaged over about 0.1 eV.", "A label such as F1 counts that element's sites, in the structure's order.", "The formation energy is relative to fcc Rh, O₂ molecules and F₂ molecules.", "Our list of phases has no other structure of this formula, so none was compared.", "The calculation leaves out spin–orbit coupling, which is strong on Rh, and can change or remove the moments, and with them the order and any gap.", "r²SCAN+rVV10 can give a metal moments that are too large, or that the real one lacks, and can choose the wrong order."], "caution": "Some of these results are doubtful; see the notes after them.", "structure": {"cell": {"a": 8.87, "b": 3.891, "c": 6.815, "beta": 113.94}, "sites": [["Rh", "2a", 0, 0, 0], ["O", "4h", 0, 0.3498, 0.5], ["F", "2b", 0, 0.5, 0], ["F", "4i", 0.1453, 0, 0.8664], ["F", "4i", 0.1719, 0, 0.2707]], "relaxed_in": "r²SCAN+rVV10", "before_relaxation": {"source": "a calculated one from the Alexandria database", "space_group": "Immm", "cell": {"a": 4.002, "b": 7.331, "c": 9.14}, "sites": [["Rh", "2a", 0, 0, 0], ["O", "4f", 0.3496, 0.5, 0], ["F", "2b", 0, 0.5, 0.5], ["F", "8l", 0, 0.1826, 0.1458]]}}, "values": {"formation_energy_eV_per_atom": -1.141, "energy_above_hull_meV_per_atom": 49, "cohesive_energy_eV_per_atom": 3.13, "band_gap_eV": 0.0, "states_at_fermi_level_per_eV_per_atom": 0.74, "unenhanced_sommerfeld_coefficient_mJ_per_K2_per_mol_of_atoms": 1.74, "density_g_per_cm3": 3.55, "volume_Å3_per_atom": 13.44, "magnetic_order": "ferrimagnetic", "kind_of_order_is_decided_in_this_method": true, "net_moment_μB_per_formula_unit": 0.0, "dimensions_of_bonding": 1, "is_polar": false, "nearest_neighbours_Å": {"O–O": 1.17, "Rh–F": 1.86}, "neighbours": {"Rh": "6 F (4 at 1.86 and 2 at 1.95 Å) [RhF₆ octahedron]", "O": "1 O at 1.17 Å", "F1": "2 Rh at 1.95 Å (180° apart)", "F2": "1 Rh at 1.86 Å", "F3": "1 Rh at 1.86 Å"}, "shortest_distances_of_other_pairs_Å": {"Rh–Rh": 3.89}, "lowest_mixture_of_other_formulas": [{"formula": "(O2)RhF6", "space_group": "P-1", "share_of_atoms": 0.75, "formation_energy_eV_per_atom": -1.171, "structure_is_from": "the Materials Project"}, {"formula": "RhF3", "space_group": "R-3c", "share_of_atoms": 0.167, "formation_energy_eV_per_atom": -1.832, "structure_is_from": "the Materials Project"}, {"formula": "O2", "space_group": "C2/m", "share_of_atoms": 0.083, "formation_energy_eV_per_atom": -0.068, "structure_is_from": "the Materials Project"}], "energy_above_that_mixture_meV_per_atom": 49}, "notes_on_the_results": {"notes": ["A learned potential took the first steps in at least one of the crystal's relaxations, and DFT finished the one that gave this structure. No distortion of lower symmetry was looked for, except any that an order of spins or orbitals brings, so the crystal may be unstable against one.", "The crystal's relaxation began in space group Immm with 8 atoms in the primitive cell, and didn't keep that symmetry.", "Through its 6 F, Rh shares corners with 2 Rh (Rh–F–Rh 180°). That count leaves out O.", "The strongest bonds, judged by their lengths, form chains and separate O₂ groups, and the shortest contact between those is O–F at 2.67 Å.", "The crystal's O₂ or O₃ groups have unpaired electrons, which r²SCAN+rVV10 spreads into a band. The superoxides of K, Rb and Cs are really insulators (Kováčik et al., 2012, arXiv:1206.1423), and this crystal may well be one too.", "A small strain that breaks the crystal's symmetry lowers its energy slightly, so it's probably unstable against that strain. These values are for it with its symmetry kept."]}, "run_times": {"relaxation_and_ground_state": ["The learned potential PET-MAD, first guess at the structure, which DFT may not use (8 atoms): 15 s on 4 vCPUs (AMD EPYC).", "r²SCAN+rVV10 single point, 74 runs: from 9 s (8 atoms, 288 k-points, light settings) to 4.8 min (16 atoms, 72 k-points, spin-polarised, light settings) on 4 vCPUs, summing to 56 min.", "r²SCAN+rVV10 single point, 10 runs (spin-polarised): from 8 s (16 atoms, 144 k-points, light settings) to 2.4 min (16 atoms, 960 k-points) on 16 vCPUs, summing to 5.8 min.", "r²SCAN+rVV10 relaxation, 18 runs (spin-polarised): from 11 s (8 atoms, 144 k-points, 2 steps) to 1.7 min (16 atoms, 150 k-points, 18 steps) on 16 vCPUs, summing to 13 min.", "r²SCAN+rVV10 relaxation, 9 runs (spin-polarised): from 61 s (8 atoms, 400 k-points, 9 steps) to 2.1 min (16 atoms, 168 k-points, 14 steps) on 4 vCPUs (Intel Xeon), summing to 14 min.", "r²SCAN+rVV10 single point (16 atoms, 40 k-points, spin-polarised): 27 s on 4 vCPUs (AMD EPYC).", "r²SCAN+rVV10 relaxation (16 atoms, 168 k-points, spin-polarised, 9 steps): 33 s on 16 vCPUs (AMD EPYC).", "r²SCAN+rVV10 single point with band energies, 2 runs (8 atoms, 960 k-points, spin-polarised): 87 s (bands at 516 k-points) and 1.8 min (bands at 18 k-points) on 4 vCPUs (Intel Xeon).", "Together these used 10 vCPU-hours."]}}